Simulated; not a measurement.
{"formula": "YScGe", "space_group": "P-62m", "property": "relaxed structure and formation energy", "method": {"name": "r²SCAN", "program": "dft", "known_error": "On alloys and other crystals with few anions or none in our tests, it missed measured formation enthalpies by 0.05 eV per atom and volumes by 1.5% on average. Its competing phases and elements may have used any of our builds. Put on one zero, their energies agreed within 0.13 meV per atom in nine of ten, but about one magnetic run in fifty ended in another state."}, "notes": ["A learned potential took the relaxation's first steps, and DFT finished it. No distortion of lower symmetry was looked for, except any that an order of spins or orbitals brings, so the crystal may be unstable against one.", "The hull is built from a list of measured and predicted phases of these elements, in the same method. Most of those were relaxed by a learned potential and then loosely by DFT, which in a few left the potential's cell as it was.", "In our tests the cohesive energies of 22 transition metals missed by 0.4 eV per atom on average, and a compound carries its elements' errors in proportion.", "The states at the Fermi level are averaged over about 0.1 eV.", "A label such as Ge1 counts that element's sites, in the structure's order.", "The formation energy is relative to hcp Y (ferromagnetic in r²SCAN, unlike the real metal; the moments lower that metal by about 40 meV per Y atom), hcp Sc (ferromagnetic in r²SCAN, unlike the real metal; the moments lower that metal by about 40 meV per Sc atom) and diamond Ge.", "r²SCAN can give a metal moments that are too large, or that the real one lacks, and can choose the wrong order."], "structure": {"cell": {"a": 7.568, "c": 4.19}, "sites": [["Y", "3f", 0.4116, 0, 0], ["Sc", "3g", 0.7528, 0, 0.5], ["Ge", "1a", 0, 0, 0], ["Ge", "2d", "1/3", "2/3", 0.5]], "relaxed_in": "r²SCAN", "before_relaxation": {"source": "a calculated one from the Alexandria database", "space_group": "P-62m", "cell": {"a": 7.598, "c": 4.173}, "sites": [["Y", "3f", 0.4098, 0, 0], ["Sc", "3g", 0.7506, 0, 0.5], ["Ge", "1a", 0, 0, 0], ["Ge", "2d", "1/3", "2/3", 0.5]]}}, "values": {"formation_energy_eV_per_atom": -0.854, "energy_above_hull_meV_per_atom": 0, "cohesive_energy_eV_per_atom": 4.86, "band_gap_eV": 0.0, "states_at_fermi_level_per_eV_per_atom": 0.36, "unenhanced_sommerfeld_coefficient_mJ_per_K2_per_mol_of_atoms": 0.84, "density_g_per_cm3": 4.95, "volume_Å3_per_atom": 23.09, "magnetic_order": "ferromagnetic", "kind_of_order_is_decided_in_this_method": true, "net_moment_μB_per_formula_unit": 1.98, "dimensions_of_bonding": 3, "is_polar": false, "nearest_neighbours_Å": {"Sc–Ge": 2.81, "Y–Ge": 3.1}, "neighbours": {"Y": "5 Ge (4 at 3.10 and 1 at 3.11 Å) and 6 Sc (2 at 3.33 and 4 at 3.43 Å)", "Sc": "4 Ge (2 at 2.81 and 2 at 2.90 Å), 2 Sc at 3.24 Å and 6 Y (2 at 3.33 and 4 at 3.43 Å)", "Ge1": "6 Sc at 2.81 Å and 3 Y at 3.11 Å", "Ge2": "3 Sc at 2.90 Å and 6 Y at 3.10 Å"}, "shortest_distances_of_other_pairs_Å": {"Y–Y": 3.96}, "lowest_mixture_of_other_formulas": [{"formula": "Y5Ge3", "space_group": "P6_3/mcm", "share_of_atoms": 0.533, "formation_energy_eV_per_atom": -0.927, "structure_is_from": "the Materials Project"}, {"formula": "Sc5Ge3", "space_group": "P6_3/mcm", "share_of_atoms": 0.356, "formation_energy_eV_per_atom": -0.919, "structure_is_from": "the Materials Project"}, {"formula": "Sc", "share_of_atoms": 0.111}], "energy_above_that_mixture_meV_per_atom": -33}, "notes_on_the_results": {"notes": ["Another structure of this formula, one built by analogy with a form of TbScGe, in space group I4/mmm, lies 2 meV per atom above the crystal, which counts as a tie, and has nearly the same volume."]}, "run_times": {"relaxation_and_ground_state": ["The learned potential PET-MAD, first guess at the structure, which DFT may not use (9 atoms): 12 s on 4 vCPUs (AMD EPYC).", "r²SCAN single point, 10 runs (9 atoms): from 13 s (54 k-points, spin-polarised) to 64 s (270 k-points, spin-polarised, light settings) on 4 vCPUs (AMD EPYC), summing to 6.4 min.", "r²SCAN single point, 6 runs (18 atoms, spin-polarised): from 41 s to 2.6 min (both of those: 180 k-points, light settings) on 16 vCPUs (AMD EPYC), summing to 7.0 min.", "r²SCAN relaxation, 2 runs (spin-polarised): 18 s (9 atoms, 225 k-points, 5 steps) and 38 s (18 atoms, 135 k-points, 4 steps) on 16 vCPUs (AMD EPYC).", "r²SCAN single point with band energies, 2 runs (9 atoms, 588 k-points, spin-polarised): 22 s (bands at 12 k-points) and 38 s (bands at 120 k-points) on 16 vCPUs (AMD EPYC).", "Together these used 2.8 vCPU-hours."]}}